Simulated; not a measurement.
{"formula": "CrPd6Te2", "space_group": "I4mm", "property": "orbital make-up of the electronic states", "method": {"name": "r²SCAN, with Löwdin's projections of the states", "program": "our DFT code", "known_error": "In our tests on 61 crystals, our DFT code and VASP agreed within 0.05 eV on a centre and 1 point on a share nine times in ten, but another choice of orbitals often changes a share by 10 to 60% of itself, and typically moves a centre by 0.1 eV, or by 0.3 for an early metal's d and 0.7 for a metal's p."}, "notes": ["Our DFT code projects the states on free atoms' orbitals, made orthogonal by Löwdin's method, and our own script averages over energy, so counts and shares are approximate.", "A shell's centre is the mean energy of the middle 80% of its filled states, over all its element's atoms, and its marks are the means around their 10% and 90% points. Its count includes its share of the bonds, so a formally empty shell has one too.", "Energies are from the Fermi level, and states are counted down to −12 eV, or −17 for Cr 3d, Te 5s and Te 5p. A shell may have gaps between its marks, so its centre is a mean and needn't be a level. Weight in a distant band can pull a mark far out, and the centre too.", "Densities of states are of both spins, and are converged to about 5%, except beside narrow peaks and in dips. Those at the Fermi level are averaged over about 0.1 eV, so beside a steep edge they take in its tail.", "The rest of the states lies in shells that aren't named, such as most elements' outer s, or in no orbital, as between the atoms. Most metals' empty p shells aren't projected on, so their neighbours' counts and shares take in part of that weight.", "These states are calculated without spin–orbit coupling, which would split Te 5p.", "The remaining notes are on the crystal's structure and ground state.", "r²SCAN can give a metal moments that are too large, or that the real one lacks, and can choose the wrong order."], "structure": {"cell": {"a": 4.017, "c": 20.462}, "sites": [["Cr", "2a", 0, 0, 0], ["Pd", "2a", 0, 0, 0.196], ["Pd", "2a", 0, 0, 0.4982], ["Pd", "4b", 0, 0.5, 0.0906], ["Pd", "4b", 0, 0.5, 0.4061], ["Te", "2a", 0, 0, 0.3239], ["Te", "2a", 0, 0, 0.681]], "relaxed_in": "r²SCAN", "starting_structure": "a calculated one, made by putting other elements into a structure from the Materials Project or the Crystallography Open Database and relaxing it with the learned potential PET-OMat"}, "values": {"filled_shells": {"Cr 3d": {"electrons_per_atom": 4.8, "centre_eV": -1.69, "lower_mark_eV": -4.1, "upper_mark_eV": -0.2}, "Pd 4d": {"electrons_per_atom": 9.3, "centre_eV": -2.93, "lower_mark_eV": -4.9, "upper_mark_eV": -1.1}, "Te 5s": {"electrons_per_atom": 1.8, "centre_eV": -12.14, "lower_mark_eV": -12.9, "upper_mark_eV": -5.7}, "Te 5p": {"electrons_per_atom": 4.0, "centre_eV": -4.14, "lower_mark_eV": -6.2, "upper_mark_eV": -0.8}}, "states_at_the_fermi_level_per_eV_per_atom": 0.77, "mean_states_per_eV_per_atom_in_ranges_from_the_fermi_level": {"−1.5 to 0 eV": 0.99, "−0.3 to 0 eV": 0.94, "0 to 0.3 eV": 0.58, "0 to 1.5 eV": 0.43}, "shares_at_the_fermi_level_percent": {"Pd 4d": 45, "Cr 3d": 26, "Te 5p": 20, "Te 5s": 1, "the rest": 9}, "states_at_the_fermi_level_per_eV_per_atom_of_its_element": {"Cr 3d": 1.78, "Pd 4d": 0.52, "Te 5s": 0.038, "Te 5p": 0.69}}, "ground_state": {"method": "r²SCAN", "program": "our DFT code", "energy_above_hull_meV_per_atom": 25, "magnetic_order": "antiferromagnetic"}, "notes_on_the_results": {"notes": ["Within 1.5 eV of the Fermi level the density of states, per eV and atom and averaged over about 0.1 eV, is highest (1.45) at −1.45 eV. Within 1.5 eV of the Fermi level it is lowest (0.24) at +1.15 eV."]}, "run_times": {"this_property": ["Our DFT code, r²SCAN single point with density of states (18 atoms, 294 k-points, 12×12×12 k-mesh for the density of states, spin-polarised): 16 min on 16 vCPUs (AMD EPYC)."]}}